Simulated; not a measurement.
{"title": "Dissociative adsorption, on bare Ag(111): MoCl₅ dissociates at its bond to Cl", "sort": "dissociative adsorption", "process": "Steps of this sort occur in chemical vapour and atomic layer deposition. These molecules and this surface are one of many combinations that were calculated for comparison, and need not be a working process.", "equation": "MoCl₅ → MoCl₄* + Cl*", "notation": "A star marks what is bound to the surface.", "surface": "bare Ag(111)", "molecules": ["MoCl₅, molybdenum pentachloride"], "series": [{"series": "on several surfaces: MoCl₅ dissociates at its bond to Cl", "what_changes": "the surface", "here": "bare Ag(111)"}, {"series": "on bare Ag(111): MCl₅ dissociates at its bond to Cl", "what_changes": "the central atom M", "here": "Mo"}, {"series": "on bare Ag(111): a precursor of Mo dissociates at its bond to Cl", "what_changes": "the rest of the precursor", "here": "MoCl₅"}], "method": {"slab": "The slab was cut from the bulk crystal, with 4 atomic layers. The lowest 2 are held at the bulk's places. The cell has r²SCAN+rVV10's own lattice constants. For this record DFT relaxed all but the 32 held atoms of the slab's 64 (Ag₆₄), in a periodic cell of 11.53 by 11.53 Å at 120° (1.15 nm²) that is 25 Å high.", "dft": "Plane-wave PAW DFT in our DFT code, with a cutoff of 510 eV (around which the plane waves fade out), a 4×4 mesh of k-points shifted from Γ by 0.5 and 0.5 of a step, Gaussian smearing of 0.2 eV and a dipole correction. Each gas is one molecule in a box, at the same cutoff. Structures were converged on r²SCAN+rVV10's own forces, to 0.03 eV/Å unless a doubt says otherwise, by our optimiser, in which a learned potential only chooses the next point. Each energy is then a single point with a search for lower electronic states, magnetic ones included. The values in rev-vdW-DF2 and RPBE are such single points on r²SCAN+rVV10's structures, and not those methods' own minima or saddles. RPBE has no dispersion term, so can put a state that dispersion binds, as it does a large adsorbed molecule, far too high.", "search": "Paths were searched with the potential PET-MAD (PET-MAD-S 1.6, learned from r²SCAN without spin), with D3(BJ) added. From 6 choices of reacting atoms it relaxed 321 poses with the bonds half made, tried to climb from 48 of them to saddles, and drove the bonds from 30 other starts, and found 44 paths, repeats included. The choices were of these sorts: over one Ag atom; with the molecule's Mo brought to an Ag atom bonded to nine Ag, and its Cl to an Ag atom bonded to nine Ag; with only the ligand brought to an Ag atom bonded to nine Ag. A second learned potential made 161 further searches for saddles and relaxed 200 poses of the adsorbed gas. 10 of the lowest paths were then tried in DFT. The record gives one that runs downhill from the gas if there is one, and otherwise the lowest, preferring those without side reactions. Each saddle has a negative curvature in DFT, and was followed down on both sides. A lower path, or another reaction altogether, may exist. Any barrier between the gas and the path's start wasn't searched for in DFT.", "zero_point_terms": "They are harmonic, from the vibrations of 8 atoms at and around the reacting bonds, with all the others held. Each is for r²SCAN+rVV10's own states, and needn't suit a method whose value is between others.", "warnings": "The optimiser's points go through the program's interface for dynamics, which can warn of a trajectory's energy whenever the search jumps to an unrelated structure. A real change of electronic state at a given structure shows against its single point, and is then listed as a doubt."}, "known_errors": ["This sort of step missed our check against measurements. Against 10 barriers from the gas to the dissociation of H₂, CH₄ and NH₃ on elemental metals, derived from experiments, r²SCAN+rVV10 was off by 0.34 eV on average (55% of their mean size), and too low in 9. Of 24 differences over 0.3 eV between those cases, r²SCAN+rVV10 had the right sign in 24, and was off by 0.26 eV (35%) on average. Most of the references are for a rigid face, where ours relaxes. That of H₂ on Ru is on the way in from the gas, where ours is a later saddle. No precursor was checked.", "In 97 random steps of this kind, searched with one potential, a second search with twice the tries found a path more than 0.1 eV lower, or one with no barrier, in 16, where barriers averaged 0.9 eV. Three slower ones hadn't ended, and neither search can find a mechanism that wasn't among its routes.", "On our structures, mostly of non-metals, VASP's single points repeated 133 of r²SCAN+rVV10's barriers to 0.008 eV on average (1% of their mean size), and 159 reaction energies to 0.012 eV (1%). A finer k-mesh moved such values by under 0.01 eV on average (under 1%), and by 0.17 eV at most.", "Energies are electronic ones, extrapolated to no smearing, with no zero-point, thermal or entropy terms and no spin–orbit coupling. They hold for this slab and coverage, and the slab's size wasn't varied for this case."], "reacting_bonds": {"site_and_mechanism": "with the molecule's Mo brought to an Ag atom bonded to nine Ag, and its Cl to an Ag atom bonded to nine Ag (as the search began, since a pair that it drew together doesn't meet on the path)", "bonds_to_break": ["Mo65–Cl66"], "pairs_that_the_search_drew_together": ["Mo65–Ag53", "Cl66–Ag52"]}, "outcome": "One saddle was found on the path.", "values": [{"quantity": "barrier", "definition": "The energy of the saddle less that of the path's start.", "eV": {"r²SCAN+rVV10": 0.41, "rev-vdW-DF2": 0.38, "RPBE": 0.31}, "agreement": "The slab's 2 methods with dispersion span 0.03 eV, or 7% of r²SCAN+rVV10's value.", "zero_point_term_to_add_eV": {"r²SCAN+rVV10": -0.01}}, {"quantity": "saddle's energy from the gas", "definition": "The energy of the saddle less that of the reactants apart. It's negative where the saddle lies below the gas's level.", "eV": {"r²SCAN+rVV10": -2.72, "rev-vdW-DF2": -1.58, "RPBE": -0.07}, "agreement": "The slab's 2 methods with dispersion agree on the sign, and span 1.14 eV, or 42% of r²SCAN+rVV10's value. RPBE, without dispersion, has the same sign as r²SCAN+rVV10.", "zero_point_term_to_add_eV": {"r²SCAN+rVV10": -0.02}}, {"quantity": "reverse barrier", "definition": "The energy of the saddle less that of the path's end.", "eV": {"r²SCAN+rVV10": 0.55, "rev-vdW-DF2": 0.28, "RPBE": 0.06}, "agreement": "The slab's 2 methods with dispersion span 0.27 eV, or 49% of r²SCAN+rVV10's value.", "zero_point_term_to_add_eV": {"r²SCAN+rVV10": 0.0}}, {"quantity": "adsorption energy", "definition": "The energy of the path's start less that of the reactants apart. It's negative where the gas binds, before it reacts. Only places near the reacting sites were searched.", "eV": {"r²SCAN+rVV10": -3.13, "rev-vdW-DF2": -1.96, "RPBE": -0.37}, "agreement": "The slab's 2 methods with dispersion agree on the sign, and span 1.17 eV, or 37% of r²SCAN+rVV10's value. RPBE, without dispersion, has the same sign as r²SCAN+rVV10.", "zero_point_term_to_add_eV": {"r²SCAN+rVV10": -0.01}}, {"quantity": "reaction energy", "definition": "The energy of the path's end less that of the reactants apart. It's negative where the step releases energy. The product is the minimum in which this path ends, and may not be the lowest.", "eV": {"r²SCAN+rVV10": -3.27, "rev-vdW-DF2": -1.86, "RPBE": -0.12}, "agreement": "The slab's 2 methods with dispersion agree on the sign, and span 1.41 eV, or 43% of r²SCAN+rVV10's value. RPBE, without dispersion, has the same sign as r²SCAN+rVV10.", "zero_point_term_to_add_eV": {"r²SCAN+rVV10": -0.02}}], "rate_constants": {"about": "log₁₀ of rates in s⁻¹ over one saddle at one site, by harmonic transition-state theory. Each takes its method's energies, and r²SCAN+rVV10's quantum vibrations of the atoms that the zero-point terms cover, with those under 50 cm⁻¹ raised to that. The spread is that of the methods with dispersion. It isn't the whole error, since tunnelling, other paths, anharmonic motion and the other atoms' entropy are left out. None is given where a barrier is too low for the theory, or from a molecule that the method binds by under 3kT. They haven't been checked against measurements, and aren't rates of growth or etching.", "tables": [{"of": "From the path's start over the saddle. The molecule can desorb instead, so this doesn't rank gases by how readily they react.", "rates": [{"celsius": 100, "log10_per_second": {"r²SCAN+rVV10": 7.2, "rev-vdW-DF2": 7.7, "RPBE": 8.6}, "spread_in_decades": 0.5}, {"celsius": 200, "log10_per_second": {"r²SCAN+rVV10": 8.4, "rev-vdW-DF2": 8.8, "RPBE": 9.5}, "spread_in_decades": 0.4}, {"celsius": 300, "log10_per_second": {"r²SCAN+rVV10": 9.1, "rev-vdW-DF2": 9.5, "RPBE": 10.1}, "spread_in_decades": 0.4}, {"celsius": 400, "log10_per_second": {"r²SCAN+rVV10": 9.7, "rev-vdW-DF2": 10.0, "RPBE": 10.5}, "spread_in_decades": 0.3}]}, {"of": "Backwards from the path's end over the saddle.", "rates": [{"celsius": 100, "log10_per_second": {"r²SCAN+rVV10": 5.2, "rev-vdW-DF2": 9.0, "RPBE": 11.9}, "spread_in_decades": 3.8}, {"celsius": 200, "log10_per_second": {"r²SCAN+rVV10": 6.8, "rev-vdW-DF2": 9.8, "RPBE": 12.1}, "spread_in_decades": 3.0}, {"celsius": 300, "log10_per_second": {"r²SCAN+rVV10": 7.8, "rev-vdW-DF2": 10.3, "RPBE": 12.2}, "spread_in_decades": 2.5}, {"celsius": 400, "log10_per_second": {"r²SCAN+rVV10": 8.6, "rev-vdW-DF2": 10.6, "RPBE": null}, "spread_in_decades": 2.0}]}]}, "notes": ["A separate search over sites and conformers found no product of this equation alone that lies more than 0.05 eV below this path's."], "states": {"about": "All of these are r²SCAN+rVV10's, unless a key names another method. An atom's number is its place in the cell, and a bonded neighbour is any atom within about 1.3 times the sum of the covalent radii, which at a saddle can be a mere contact. Energies count from the surface before the step, with any arriving gas far away. An imaginary wavenumber is from DFT's curvature along a direction that the optimiser's model gave, so its size is a lower limit. Atoms' moments are Hirshfeld's. Where a molecule has no bound empty level, its LUMO is a state of its box. A d band's centre is taken from 10 eV below the Fermi level to 5 eV above. The dipole is the whole cell's, and is positive where its positive end is on top.", "in_order": [{"state": "the surface before the step", "is": "a minimum", "bonded_neighbours_Å": {"Ag52": "9 Ag at 2.87 to 2.88", "Ag53": "9 Ag at 2.87 to 2.88"}, "bader_charges_e": {"Ag52": -0.02, "Ag53": -0.02}, "work_function_eV": 4.51, "d_band_centres_from_the_fermi_level_eV": {"Ag52": -4.42, "Ag53": -4.42}, "dipole_e_Å": 0.0}, {"state": "the arriving gas", "is": "a molecule of MoCl₅", "lengths_Å": {"Mo65–Cl66": 2.24}, "bonded_neighbours_Å": {"Mo65": "Cl70 2.22, Cl69 2.23, Cl66 2.24, Cl68 2.31, Cl67 2.31", "Cl66": "Mo65 2.24"}, "bader_charges_e": {"Mo65": 2.08, "Cl66": -0.39}, "moments_muB": {"molecule": 1.0, "Mo65": 0.79}, "homo_lumo_gap_eV": {"r²SCAN+rVV10": 0.49}}, {"state": "the path's start", "is": "a minimum", "energy_eV": -3.13, "lengths_Å": {"Mo65–Cl66": 2.52, "Mo65–Ag53": 3.93, "Cl66–Ag52": 2.78}, "bonded_neighbours_Å": {"Ag52": "Cl66 2.78, 9 Ag at 2.84 to 2.93", "Ag53": "Cl66 2.66, 9 Ag at 2.84 to 2.93", "Mo65": "Cl69 2.29, Cl68 2.41, Cl70 2.41, Cl66 2.52, Cl67 2.52, Ag56 2.89, Ag57 3.32", "Cl66": "Mo65 2.52, Ag53 2.66, Ag52 2.78"}, "bader_charges_e": {"Ag52": 0.1, "Ag53": 0.13, "Mo65": 1.59, "Cl66": -0.56, "sum over the atoms from the gas": -1.15}, "moments_muB": {"cell": 2.9, "Ag52": 0.0, "Ag53": 0.01, "Mo65": 2.32, "Cl66": 0.07}, "work_function_eV": 5.86, "dipole_e_Å": -0.84, "other_bonds_since_the_reactants": "Ag51–Cl67, Ag53–Cl66, Ag55–Cl67, Ag56–Mo65, Ag57–Mo65, Ag57–Cl68 and Ag60–Cl70 formed"}, {"state": "the saddle", "is": "a saddle", "energy_eV": -2.72, "lengths_Å": {"Mo65–Cl66": 3.73, "Mo65–Ag53": 3.92, "Cl66–Ag52": 2.61}, "imaginary_wavenumber_per_cm": 30, "bonded_neighbours_Å": {"Ag52": "Cl66 2.61, 9 Ag at 2.81 to 3.00", "Ag53": "Cl66 2.62, 9 Ag at 2.83 to 3.00", "Mo65": "Cl69 2.26, Cl70 2.32, Cl68 2.41, Cl67 2.49, Ag56 2.82", "Cl66": "Ag52 2.61, Ag53 2.62, Ag49 2.68"}, "bader_charges_e": {"Ag52": 0.13, "Ag53": 0.15, "Mo65": 1.54, "Cl66": -0.55, "sum over the atoms from the gas": -1.15}, "moments_muB": {"cell": 2.76, "Ag52": 0.0, "Ag53": 0.0, "Mo65": 2.25, "Cl66": 0.0}, "work_function_eV": 5.57, "dipole_e_Å": -0.66, "other_bonds_since_the_reactants": "Ag49–Cl66, Ag51–Cl67, Ag55–Cl67, Ag56–Mo65, Ag57–Cl68 and Ag60–Cl70 formed"}, {"state": "the path's end", "is": "a minimum", "energy_eV": -3.27, "lengths_Å": {"Mo65–Cl66": 5.44, "Mo65–Ag53": 5.65, "Cl66–Ag52": 2.62}, "bonded_neighbours_Å": {"Ag52": "Cl66 2.62, 9 Ag at 2.83 to 3.01", "Ag53": "Cl66 2.61, 9 Ag at 2.83 to 3.02", "Mo65": "Cl69 2.42, Cl68 2.44, Cl70 2.46, Cl67 2.48, Ag55 2.72, Ag56 3.28", "Cl66": "Ag49 2.60, Ag53 2.61, Ag52 2.62"}, "bader_charges_e": {"Ag52": 0.15, "Ag53": 0.14, "Mo65": 1.34, "Cl66": -0.53, "sum over the atoms from the gas": -1.55}, "moments_muB": {"cell": 3.39, "Ag52": 0.0, "Ag53": 0.0, "Mo65": 2.92, "Cl66": 0.0}, "work_function_eV": 5.33, "dipole_e_Å": -0.5, "other_bonds_since_the_reactants": "Ag49–Cl66, Ag50–Cl67, Ag51–Cl69, Ag53–Cl66, Ag54–Cl67, Ag55–Mo65, Ag56–Mo65, Ag56–Cl68 and 1 more formed"}]}, "structures": {"about": "Positions in Å of the reacting groups and the atoms that hold them, with the vacuum along +z. The slab is periodic in its plane, so two bonded atoms may be printed a cell apart. The minima and saddles are r²SCAN+rVV10's.", "the path's start": "Ag49 -0.03 6.67 13.02; Ag50 4.32 -0.85 13.03; Ag51 2.85 1.64 13.07; Ag52 1.40 4.15 13.08; Ag53 2.86 6.69 13.05; Ag54 1.44 9.16 13.03; Ag55 5.79 1.62 13.06; Ag56 4.32 4.16 12.90; Ag57 5.77 6.67 13.04; Ag59 8.66 1.66 13.04; Ag60 7.21 4.17 13.05; Mo65 5.05 4.72 15.64; Cl66 2.62 5.29 15.30; Cl67 4.46 2.30 15.28; Cl68 5.60 7.07 15.58; Cl69 4.65 4.46 17.87; Cl70 7.40 4.14 15.61", "the saddle": "Ag49 -0.05 6.68 13.07; Ag50 4.31 -0.84 13.02; Ag51 2.86 1.64 13.07; Ag52 1.42 4.09 13.05; Ag53 2.91 6.70 13.05; Ag54 1.45 9.17 13.01; Ag55 5.78 1.64 13.06; Ag56 4.31 4.19 12.93; Ag57 5.78 6.66 13.05; Ag59 8.66 1.66 13.04; Ag60 7.21 4.16 13.06; Mo65 5.01 4.62 15.63; Cl66 1.51 5.77 15.05; Cl67 4.46 2.20 15.35; Cl68 5.33 7.00 15.60; Cl69 3.91 4.61 17.61; Cl70 7.28 4.14 15.71", "the path's end": "Ag49 -0.08 6.67 13.05; Ag50 4.30 -0.84 13.08; Ag51 2.87 1.64 13.08; Ag52 1.42 4.10 13.07; Ag53 2.94 6.70 13.06; Ag54 1.45 9.16 13.06; Ag55 5.76 1.67 12.80; Ag56 4.32 4.15 13.03; Ag57 5.79 6.68 13.05; Ag59 8.67 1.65 13.08; Ag60 7.23 4.17 13.09; Mo65 5.48 2.25 15.45; Cl66 1.43 5.86 15.01; Cl67 5.80 -0.21 15.37; Cl68 5.19 4.67 15.49; Cl69 3.09 1.93 15.66; Cl70 7.91 2.59 15.48"}, "run_times": ["search for the step's paths with the learned potential PET-MAD and D3(BJ), 2 runs (70 atoms): 1,481 to 4,770 s each on 16 vCPUs (AMD EPYC, Intel Xeon).", "first guesses at the step's saddles with the learned potential PET-MAD and D3(BJ), 2 runs (70 atoms): 219 to 264 s each on 16 vCPUs (AMD EPYC, Intel Xeon).", "searches for saddles and their ends with a learned potential, and not DFT, 6 runs (70 atoms): 19 to 318 s each on one shared H100.", "turning groups about their bonds, with no energies, 2 runs: 1 to 2 s each on 4 vCPUs (AMD EPYC).", "relaxations with a learned potential, and not DFT, 3 runs (70 atoms): 20 to 28 s each on one shared H100.", "checks of the proposed structures with the learned potential PET-MAD and D3(BJ), 3 runs (70 atoms): 15 to 223 s each on 8 vCPUs (AMD EPYC).", "r²SCAN+rVV10 relaxation in our DFT code, with the learned potential PET-MAD choosing the steps (64 atoms): 138 s on 16 vCPUs (AMD EPYC).", "r²SCAN+rVV10 single point in our DFT code, with a search for lower electronic states (64 atoms): 786 s on 16 vCPUs (Intel Xeon).", "r²SCAN+rVV10 relaxation of a molecule in our DFT code, with the learned potential PET-MAD choosing the steps (6 atoms): 71 s on 8 vCPUs (AMD EPYC).", "r²SCAN+rVV10 single point of a molecule in our DFT code, with a search for lower electronic states (6 atoms): 48 s on 8 vCPUs (AMD EPYC).", "r²SCAN+rVV10 search for saddles and their ends in our DFT code, with the learned potential PET-MAD choosing the steps, 2 runs (70 atoms): 13,003 to 48,663 s each on 32 vCPUs (AMD EPYC).", "r²SCAN+rVV10 relaxation in our DFT code, with the learned potential PET-MAD choosing the steps, 12 runs (70 atoms): 266 to 2,773 s each on 32 vCPUs (AMD EPYC, Intel Xeon).", "r²SCAN+rVV10 single point in our DFT code, with a search for lower electronic states, 15 runs (70 atoms): 335 to 977 s each on 32 vCPUs (AMD EPYC, AMD EPYC 9755, Intel Xeon).", "search for the lowest product with the learned potential PET-MAD and D3(BJ) (70 atoms): 516 s on 16 vCPUs (AMD EPYC).", "rev-vdW-DF2 single point of a molecule in our DFT code, with a search for lower electronic states (6 atoms): 30 s on 8 vCPUs (AMD EPYC).", "RPBE single point of a molecule in our DFT code, with a search for lower electronic states (6 atoms): 20 s on 8 vCPUs (AMD EPYC).", "rev-vdW-DF2 single point in our DFT code, with a search for lower electronic states (64 atoms): 1,574 s on 16 vCPUs (Intel Xeon).", "RPBE single point in our DFT code, with a search for lower electronic states (64 atoms): 265 s on 16 vCPUs (AMD EPYC).", "rev-vdW-DF2 single point in our DFT code, with a search for lower electronic states, 2 runs (70 atoms): 257 to 463 s each on 32 vCPUs (AMD EPYC, Intel Xeon).", "RPBE single point in our DFT code, with a search for lower electronic states, 2 runs (70 atoms): 160 to 533 s each on 32 vCPUs (AMD EPYC).", "r²SCAN+rVV10 force constants by finite differences in our DFT code, 5 runs (70 atoms): 2,170 to 5,849 s each on 32 vCPUs (AMD EPYC, Intel Xeon).", "r²SCAN+rVV10 force constants by finite differences in our DFT code (6 atoms): 450 s on 8 vCPUs (Intel Xeon).", "r²SCAN+rVV10 force constants by finite differences in our DFT code, 2 runs (64 atoms): 374 to 1,624 s each on 16 vCPUs (Intel Xeon).", "rev-vdW-DF2 single points on 3 structures in our DFT code, with a search for lower electronic states (70 atoms): 933 s on 32 vCPUs (AMD EPYC).", "RPBE single points on 3 structures in our DFT code, with a search for lower electronic states (70 atoms): 553 s on 32 vCPUs (AMD EPYC)."]}